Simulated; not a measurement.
{"formula": "Mn4SnTe8", "space_group": "R-3m", "property": "relaxed structure and formation energy", "method": {"name": "r²SCAN+rVV10", "program": "dft"}, "notes": ["A learned potential took the relaxation's first steps, and DFT finished it. No distortion of lower symmetry was looked for, except any that an order of spins or orbitals brings, so the crystal may be unstable against one.", "The values with spin–orbit coupling rest on a further run, with no atom moved and the spins started along c. All the others leave it out.", "The hull is built from a list of measured and predicted phases of these elements, in the same method. Most of those were relaxed by a learned potential and then loosely by DFT, which in a few left the potential's cell as it was.", "In our tests the cohesive energies of 22 transition metals missed by 0.4 eV per atom on average, and a compound carries its elements' errors in proportion.", "The states at the Fermi level are averaged over about 0.1 eV.", "A label such as Mn1 counts that element's sites, in the structure's order.", "The formation energy is relative to antiferromagnetic δ-Mn (lower in r²SCAN+rVV10 than its usual form), grey Sn and trigonal Te.", "Our list of phases has no other structure of this formula, so none was compared.", "r²SCAN+rVV10 can give a metal moments that are too large, or that the real one lacks, and can choose the wrong order."], "values": {"formation_energy_eV_per_atom": -0.362, "energy_above_hull_meV_per_atom": 53, "cohesive_energy_eV_per_atom": 3.23, "band_gap_eV": 0.0, "states_at_fermi_level_per_eV_per_atom": 0.41, "unenhanced_sommerfeld_coefficient_mJ_per_K2_per_mol_of_atoms": 0.96, "density_g_per_cm3": 5.97, "volume_Å3_per_atom": 29.06, "magnetic_order": "ferromagnetic", "kind_of_order_is_decided_in_this_method": true, "net_moment_μB_per_formula_unit": 14.07, "formation_energy_with_spin_orbit_eV_per_atom": -0.362, "band_gap_with_spin_orbit_eV": 0.0, "states_at_fermi_level_with_spin_orbit_per_eV_per_atom": 0.44, "dimensions_of_bonding": 3, "is_polar": false, "nearest_neighbours_Å": {"Mn–Te": 2.75, "Sn–Te": 3.01}, "neighbours": {"Mn1": "6 Te at 2.75 Å [MnTe₆ octahedron]", "Mn2": "6 Te (2 at 2.75 and 4 at 2.77 Å) [MnTe₆ octahedron]", "Sn": "6 Te at 3.01 Å [SnTe₆ octahedron, angles 83 to 97°]", "Te1": "3 Mn at 2.75 Å", "Te2": "3 Mn (1 at 2.75 and 2 at 2.77 Å) and 1 Sn at 3.01 Å"}, "shortest_distances_of_other_pairs_Å": {"Mn–Mn": 3.96}, "lowest_mixture_of_other_formulas": [{"formula": "MnTe2", "space_group": "P-3m1", "share_of_atoms": 0.692, "formation_energy_eV_per_atom": -0.41, "structure_is_by_analogy": true}, {"formula": "MnTe", "space_group": "P4/nmm", "share_of_atoms": 0.154, "formation_energy_eV_per_atom": -0.568, "structure_is_from": "our own calculations"}, {"formula": "SnTe", "space_group": "Fm-3m", "share_of_atoms": 0.154, "formation_energy_eV_per_atom": -0.283, "structure_is_from": "the Materials Project"}], "energy_above_that_mixture_meV_per_atom": 53}, "structure": {"cell": {"a": 7.911, "c": 20.911}, "sites": [["Mn", "3a", 0, 0, 0], ["Mn", "9e", 0.5, 0, 0], ["Sn", "3b", 0, 0, 0.5], ["Te", "6c", 0, 0, 0.26], ["Te", "18h", 0.1652, 0.8348, 0.0743]], "relaxed_in": "r²SCAN+rVV10", "before_relaxation": {"source": "a calculated one from the Alexandria database", "space_group": "R-3m", "cell": {"a": 7.841, "c": 22.125}, "sites": [["Mn", "3a", 0, 0, 0], ["Mn", "9e", 0.5, 0, 0], ["Sn", "3b", 0, 0, 0.5], ["Te", "6c", 0, 0, 0.2648], ["Te", "18h", 0.1665, 0.8335, 0.0706]]}}, "notes_on_the_results": {"notes": ["Through its 6 Te, Mn1 shares edges with 6 Mn, and corners with 6 Sn. Through its 6 Te, Mn2 shares edges with 6 Mn and 2 Sn. Through its 6 Te, Sn shares edges with 6 Mn, and corners with 6 Mn.", "The MnTe₂ in the mixture lies 5 meV per atom below a measured form, which is in space group Pa-3 (COD 1011352).", "The MnTe in the mixture lies 12 meV per atom below its usual form, which is in space group P6_3/mmc (COD 1537607)."], "on_the_method": {"known_error": "On compounds with a large volume per atom in our tests, it missed measured formation enthalpies by 0.06 eV per atom and volumes by 1.7% on average. Its competing phases and elements may have used any of our builds. Put on one zero, their energies agreed within 0.13 meV per atom in nine of ten, but about one magnetic run in fifty ended in another state."}}, "run_times": {"relaxation_and_ground_state": ["The learned potential PET-OMat, first guess at the structure, which DFT may not use (13 atoms): 7 s on 4 vCPUs (Intel Xeon).", "r²SCAN+rVV10 single point (13 atoms, 25 k-points, spin-polarised): 11 s on 4 vCPUs (AMD EPYC).", "r²SCAN+rVV10 single point, 14 runs (spin-polarised): from 9 s (26 atoms, 64 k-points, light settings) to 45 s (52 atoms, 49 k-points, light settings) on 16 vCPUs, summing to 4.6 min.", "r²SCAN+rVV10 relaxation, 3 runs (spin-polarised): from 22 s (13 atoms, 100 k-points, 6 steps) to 40 s (13 atoms, 320 k-points, 5 steps) on 16 vCPUs (AMD EPYC), summing to 1.7 min.", "r²SCAN+rVV10 single point with band energies, 2 runs (13 atoms, 320 k-points, spin-polarised): 29 s (bands at 24 k-points) and 50 s (bands at 90 k-points) on 16 vCPUs (AMD EPYC).", "r²SCAN+rVV10 single point with density of states (13 atoms, 4×4×4 k-mesh, 8×8×8 k-mesh for the density of states, spin-polarised): 21 s on 16 vCPUs (AMD EPYC).", "r²SCAN+rVV10+SOC single point with density of states (13 atoms, 4×4×4 k-mesh, 8×8×8 k-mesh for the density of states): 59 s on 16 vCPUs (AMD EPYC).", "Together these used 2.4 vCPU-hours."]}}